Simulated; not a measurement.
{"series": "Added F atoms in amorphous In–Ga oxide (In:Ga = 1:1)", "what_changes": "the site", "about": "These values are gathered from the members' own records, and the series may have further members that aren't given here. A pair of members is compared in the methods that have both. The methods disagree on it if two put it in opposite orders, each by more than any stated margin, and it's otherwise too close to tell if one is within that margin. Signs are counted likewise. A percentage is null where the mean size is within the margin. Agreement between methods doesn't show that they're right.", "quantities": [{"quantity": "the formation energy at charge −1, in eV", "methods_and_checks": ["Plane-wave PAW DFT in our DFT code, in periodic amorphous cells of about 72 metal atoms that a learned potential quenched and r²SCAN relaxed. r²SCAN found the structures, and the hybrids are single points there. DD-PBE0 has 1/ε∞ of exact exchange, and HISS is a double range-separated hybrid. Each site is an O that was chosen at random, apart from its cell's others. \"HSE06, relaxed\" is no single point, but has each structure converged again in HSE06. At each charge DFT relaxed starting structures about the site. Where a first round of those gave a form of the wanted sort, with an even number of electrons, a learned potential proposed more. The lowest form of that sort was taken, which needn't be the lowest in the cell. Where hops were searched, it then settled, step by step, into any lower minimum that it reaches with its charge kept, either over less than 0.2 eV or, if that minimum is no hop away, by a way no higher than its lowest hop. The film wasn't annealed about it. Only the ion F⁻ was searched, between the film's atoms or in the place of an O that it pushes out. The first starts lay within about 3.5 Å of the chosen O, and were followed wherever they relaxed to. A formation energy has the Fermi level at the same method's conduction edge, counts F from ½F₂ at rest, and has Kumagai and Oba's correction for a charge's images. A site that has no such form, as one that traps nothing, has no value. At 30 sites of ten such defects in three compositions, r²SCAN's search was repeated with up to twice the starts and other random shakes. Of their 55 forms, 51 kept their energy within 0.05 eV. The other four differed by 0.3 to 0.5 eV (20 to 35% of r²SCAN's mean gap), two each way, so a search can miss a lower form. In cells four times as large, relaxed again in r²SCAN at the lower cutoff and with no new search, 55 formation energies moved by 0.13 eV, and 39 levels by 0.12 (root mean squares; both about 9% of that gap). Those of charged added O, of two holes and of two trapped electrons moved by up to 0.5. At the same structures, 16 r²SCAN levels differed in VASP by 0.04 eV, and 47 formation energies by 0.08 (root mean squares; 3 and 6% of that gap). No energy or level of this defect in an amorphous film was compared with a measurement, so those and their trends with composition are unchecked. In crystals, the enthalpies of making ZnF₂ and GaF₃ from their metals' oxides and F₂, with O₂ given off, were compared with measured ones, at 298 K and with r²SCAN's harmonic modes. HSE06's were 2.5% off (0.05 eV for each F; a root mean square), within our bar of 0.2 eV, r²SCAN's and DD-PBE0's 3%, and HISS's 6%. HSE06's gap of amorphous InGaZnO₄ is 21% under measured ones, and DD-PBE0's and HISS's are 8 to 9% over."], "members": [{"member": "cell 1, site 124", "note": "Its own metals are InGa2. A form of it settled lower while its hops were searched.", "r²SCAN": -3.08, "HSE06": -3.08, "DD-PBE0": -3.54, "HSE06, relaxed": -3.11}, {"member": "cell 1, site 140", "note": "Its own metals are In3.", "r²SCAN": -2.93, "HSE06": -2.94, "DD-PBE0": -3.4, "HSE06, relaxed": -2.98}, {"member": "cell 2, site 133", "note": "Its own metals are Ga2.", "r²SCAN": -3.04, "HSE06": -2.88, "DD-PBE0": -3.31, "HSE06, relaxed": -2.92}, {"member": "cell 2, site 170", "note": "Its own metals are In3. A form of it settled lower while its hops were searched.", "r²SCAN": -2.91, "HSE06": -2.73, "DD-PBE0": -3.13, "HSE06, relaxed": -2.82}, {"member": "cell 3, site 111", "note": "Its own metals are InGa.", "r²SCAN": -3.14, "HSE06": -3.03, "DD-PBE0": -3.47, "HSE06, relaxed": -3.05}, {"member": "cell 3, site 149", "note": "Its own metals are In2.", "r²SCAN": -3.28, "HSE06": -3.15, "DD-PBE0": -3.58, "HSE06, relaxed": -3.17}, {"member": "cell 4, site 131", "note": "Its own metals are In.", "r²SCAN": -3.09, "HSE06": -3.04, "DD-PBE0": -3.48, "HSE06, relaxed": -3.07}, {"member": "cell 4, site 163", "note": "Its own metals are In3.", "r²SCAN": -3.12, "HSE06": -3.06, "DD-PBE0": -3.51, "HSE06, relaxed": -3.09}, {"member": "cell 5, site 122", "note": "Its own metals are Ga2.", "r²SCAN": -2.76, "HSE06": -2.67, "DD-PBE0": -3.1, "HSE06, relaxed": -2.71}, {"member": "cell 5, site 125", "note": "Its own metals are InGa.", "r²SCAN": -3.14, "HSE06": -3.13, "DD-PBE0": -3.58, "HSE06, relaxed": -3.16}, {"member": "cell 6, site 76", "note": "Its own metals are InGa.", "r²SCAN": -3.04, "HSE06": -2.98, "DD-PBE0": -3.4, "HSE06, relaxed": -3.0}, {"member": "cell 6, site 79", "note": "Its own metals are In2.", "r²SCAN": -3.3, "HSE06": -3.24, "DD-PBE0": -3.7, "HSE06, relaxed": -3.27}, {"member": "cell 7, site 116", "note": "Its own metals are In3. A form of it settled lower while its hops were searched.", "r²SCAN": -2.94, "HSE06": -2.78, "DD-PBE0": -3.2, "HSE06, relaxed": -2.86}, {"member": "cell 7, site 87", "note": "Its own metals are In2.", "r²SCAN": -3.03, "HSE06": -2.85, "DD-PBE0": -3.27, "HSE06, relaxed": -2.92}, {"member": "cell 8, site 169", "note": "Its own metals are In2Ga.", "r²SCAN": -2.95, "HSE06": -2.88, "DD-PBE0": -3.34, "HSE06, relaxed": -2.94}, {"member": "cell 8, site 73", "note": "Its own metals are Ga2.", "r²SCAN": -3.25, "HSE06": -3.16, "DD-PBE0": -3.59, "HSE06, relaxed": -3.2}], "agreement": {"margin": 0.05, "all methods": {"on_each_member's_sign": {"agree": 16, "disagree": 0}, "on_each_pair's_order": {"agree": 70, "disagree": 11, "too_close_to_tell": 39}}, "HSE06 against r²SCAN": {"on_each_member's_sign": {"agree": 16, "disagree": 0}, "on_each_pair's_order": {"agree": 85, "disagree": 2, "too_close_to_tell": 33}, "mean_difference": 0.0875, "mean_absolute_difference_as_percent_of_the_mean_size": 2.9, "mean_absolute_difference_in_changes_between_members_as_percent_of_their_mean_size": 43.0}, "DD-PBE0 against r²SCAN": {"on_each_member's_sign": {"agree": 16, "disagree": 0}, "on_each_pair's_order": {"agree": 83, "disagree": 4, "too_close_to_tell": 33}, "mean_difference": -0.35, "mean_absolute_difference_as_percent_of_the_mean_size": 11.4, "mean_absolute_difference_in_changes_between_members_as_percent_of_their_mean_size": 53.8}, "HSE06, relaxed against r²SCAN": {"on_each_member's_sign": {"agree": 16, "disagree": 0}, "on_each_pair's_order": {"agree": 85, "disagree": 3, "too_close_to_tell": 32}, "mean_difference": 0.0456, "mean_absolute_difference_as_percent_of_the_mean_size": 1.9, "mean_absolute_difference_in_changes_between_members_as_percent_of_their_mean_size": 36.3}}}, {"quantity": "the barrier of the lowest hop found at charge −1 (F moves to another place), in eV"}]}